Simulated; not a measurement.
{"formula": "Co3GaGe2", "space_group": "P6/mmm", "property": "Bader charges", "method": {"name": "r²SCAN, with Bader's analysis of the density", "program": "our DFT code", "known_error": "In our tests on over 100 crystals, our DFT code's and VASP's mean charges of an element differed by 0.01 e in the median, and by about 0.3 e at most, in perchlorates, where our DFT code's match a calculation with all the electrons."}, "notes": ["Sites are numbered by element in the order of the structure's list, and are given only where an element's atoms differ by 0.05 e or more.", "A range is over the atoms of one site, which the magnetic order or its distortion makes unlike.", "A Bader charge is not an oxidation state: in a salt it's usually smaller, and in an alloy it also counts how the atoms share the space.", "Our own script averages the atoms' charges, and gives any maximum of the density on a bond between two like atoms of a non-metal or metalloid to those atoms.", "Electrons between the atoms, as in an electride, count as an atom's unless the density has a maximum there.", "The remaining notes are on the crystal's structure and ground state.", "r²SCAN puts the magnetic metals Cr, Fe and Co too low in energy beside many of their compounds, so one that has been made can seem unstable, most of all where that element is among its competing phases.", "r²SCAN can give a metal moments that are too large, or that the real one lacks, and can choose the wrong order."], "caution": "The crystal's structure or ground state is in some doubt; see the notes after the results.", "values": {"mean_charges_e": {"Co": -0.17, "Ga": 0.33, "Ge": 0.09}, "charges_of_unlike_sites_e": {"Co": {"from": -0.22, "to": -0.15}}, "mean_basin_volumes_Å3": {"Co": 11.7, "Ga": 16.3, "Ge": 15.5}}, "structure": {"cell": {"a": 4.969, "c": 3.853}, "sites": [["Co", "3f", 0.5, 0, 0], ["Ga", "1a", 0, 0, 0], ["Ge", "2d", "1/3", "2/3", 0.5]], "relaxed_in": "r²SCAN", "starting_structure": "a calculated one, made by putting other elements into a structure from the Materials Project or the Crystallography Open Database and relaxing it with the learned potential PET-OMat"}, "ground_state": {"method": "r²SCAN", "program": "our DFT code", "energy_above_hull_meV_per_atom": 10, "magnetic_order": "antiferromagnetic"}, "notes_on_the_results": {"notes": ["The remaining notes are on the crystal's structure and ground state.", "In its magnetic order, a distortion strains the crystal by up to 1.2% and shifts atoms by up to 0.02 Å, which is averaged out in the structure that is given."]}, "run_times": {"this_property": ["Our DFT code, r²SCAN single point with Bader charges (12 atoms, 700 k-points, spin-polarised): 42 s on 16 vCPUs (AMD EPYC)."]}}